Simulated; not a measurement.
{"formula": "Tl2CdPuSe4", "space_group": "P2/m", "property": "refractive index and optical absorption", "method": {"name": "r²SCAN+rVV10 by independent particles, moved to HSE06's gap, without excitons, local fields, phonons or spin–orbit coupling", "program": "dft", "known_error": "We have no test on magnets, and in our tests on 54 other crystals with direct gaps over 1.2 eV, it missed the refractive index measured below the gap by 3% on average."}, "notes": ["In a magnet one shift for all transitions is crude, and those within an ion's own shell, which colour many such crystals, are missing. With Tl and Pu, spin–orbit coupling could lower the edge by anything from almost nothing to about 1.2 eV, and no value from this spectrum is corrected for that. If p, d or f levels of Tl and Pu form a band edge, spin–orbit coupling mixes them, which can brighten a weak or forbidden transition, though not one that parity forbids, and can shrink the spread between polarisations. r²SCAN+rVV10 misplaces the f levels of Pu, so the transitions from or to them are unreliable.", "Spin–orbit coupling, which is left out, splits a partly filled f shell, and may change the gap and this spectrum markedly.", "The onsets share the error of HSE06's gap. We have no test on such magnets, and in our tests on four magnetic dioxides of actinides HSE06 missed the measured gap by 0.3 eV on average.", "The remaining notes are on the crystal's structure and ground state.", "A partly filled 5f shell has several states in r²SCAN, and a calculation can end in one that is up to 0.1 eV per atom above the lowest, with another gap and another ranking of the magnetic orders.", "r²SCAN puts the filled 5f levels of plutonium too high and the empty ones too low, so the real gap may be much wider than r²SCAN's.", "r²SCAN+rVV10 can choose the wrong magnetic order, or give one to a crystal that really has none."], "caution": "Some of these results are doubtful; see the notes after them.", "structure": {"cell": {"a": 6.979, "b": 4.168, "c": 8.023, "beta": 108}, "sites": [["Tl", "1a", 0, 0, 0], ["Tl", "1e", 0.5, 0.5, 0], ["Cd", "1f", 0, 0.5, 0.5], ["Pu", "1g", 0.5, 0, 0.5], ["Se", "2m", 0.2378, 0, 0.7052], ["Se", "2n", 0.269, 0.5, 0.2887]], "relaxed_in": "r²SCAN+rVV10", "starting_structure": "a calculated one from the Alexandria database"}, "values": {"refractive_index_at_long_wavelengths": 3.65, "electronic_permittivity": 13.3, "refractive_index_at_589_nm": 3.07, "refractive_index_at_589_nm_by_polarisation": {"at 18° from a": 2.98, "along b": 2.99, "at 36° from c": 3.23}, "birefringence_at_long_wavelengths": 0.648, "birefringence_at_589_nm": 0.247, "abbe_number": null, "onset_of_direct_absorption_at_1_per_μm_eV": 0.43, "onset_above_band_gap_eV": 0.05, "onset_of_direct_absorption_at_10_per_μm_eV": 1.16, "direct_absorption_at_589_nm_per_μm": 9.7, "efficiency_of_an_ideal_solar_cell_0.5_μm_thick_by_direct_absorption_percent": 8.4}, "ground_state": {"method": "r²SCAN+rVV10", "program": "dft", "energy_above_hull_meV_per_atom": 31, "magnetic_order": "antiferromagnetic"}, "notes_on_the_results": {"notes": ["Every transition is moved up by 0.02 eV, which makes the least direct gap 0.38 eV, as in HSE06. That is also its band gap.", "The transition across r²SCAN+rVV10's least direct gap is forbidden or nearly so: its Kane energy 2|p|²/m is under 0.01 eV. The first transition at that point whose mean Kane energy is 1 eV or more lies 2.45 eV higher.", "Some polarisation reaches 1 per μm at 0.39 eV, and at 0.64 eV all of them do, a spread of 0.25 eV. The first polarisation lies at 5° from c and the last nearly perpendicular to the bc plane, 88° apart.", "Up to 7 eV, the mean ε₂, smoothed by 0.1 eV, has peaks of 6.3 at 1.4 eV and 12 at 4.8 eV.", "Light of 589 nm lies above the direct gap, so the index there is the real part of a complex one, which we haven't tested and which can change fast with the wavelength. The mean index rises by 0.6370 from 656 to 486 nm, for an Abbe number of 3.3, which doesn't count, since the crystal absorbs at or near those wavelengths.", "Sunlight (AM1.5G) offers 67.2 mA/cm² above the band gap of 0.38 eV, of which a film 500 nm thick on a mirror, with no reflection at its front, absorbs 66.0. With only the radiative loss of a perfect absorber with that gap, a film's efficiency would be 8.4%.", "The remaining notes are on the crystal's structure and ground state.", "The ground state's moments on plutonium are the spins alone, without the orbital moments that spin–orbit coupling brings. The real moments on plutonium, and their order, may be quite different, or they may vanish."]}, "run_times": {"this_property": ["HSE06 single point with band energies, 3 runs (16 atoms, 3×3×3 k-mesh, spin-polarised): from 26 min (bands at 5 k-points) to 44 min (bands at 8 k-points) on 16 vCPUs (Intel Xeon), summing to 1.8 h.", "HSE06 single point with band energies (16 atoms, 3×3×3 k-mesh, bands at 8 k-points, spin-polarised): 13 min on 32 vCPUs (Intel Xeon).", "PBEsol+U single point, 2 runs (16 atoms, 9 k-points, spin-polarised): 33 to 73 s each on 4 vCPUs (Intel Xeon).", "PBEsol+U search for the lowest filling of the orbitals (16 atoms, 9 k-points, spin-polarised, light settings): 3.2 min on 4 vCPUs (Intel Xeon).", "r²SCAN+rVV10 single point with independent-particle optics, 2 runs (16 atoms, 96 k-points, spin-polarised): 2.6 min (1 k-point for the optics, 45 empty bands) and 28 min (103 empty bands, k·p interpolation between the k-points) on 16 vCPUs (Intel Xeon).", "Together these used 45 vCPU-hours."]}}